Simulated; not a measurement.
{"formula": "Ca2B2O5", "space_group": "P2_12_12_1", "property": "surface energy and band edges", "of": {"face": "(1 0 0)", "termination": "CaO (out of Ca2BO4), with CaBO3 (out of Ca2BO4) at 0.36 Å and B at 0.57 Å beneath it as cut"}, "method": {"name": "r²SCAN on a slab, with HSE06 for the band edges that are marked so", "program": "dft", "known_error": "In our tests on ten faces, ionisation energies were on average 0.4 eV off in HSE06 and 0.8 in r²SCAN, and up to 1.1 and 1.7 too low (MgO), and seven faces' affinities 0.3 and 0.4 eV off on average, and up to 0.9 and 1.2; the surface energy is untested."}, "notes": ["The band edges are the crystal's own, and leave out the face's states in the gap.", "The cut isn't flat, but goes round some atoms.", "The cut breaks 13.1 Ca–O (2.31 to 2.43 Å) bonds per nm², for the two new faces together.", "The slab is bare and stoichiometric. A learned potential (PET-OMat) chose its cut and starting positions, from which r²SCAN relaxed it, with its middle held. A reconstruction may have been missed.", "The remaining notes are on the crystal's structure and ground state.", "The gap in r²SCAN is typically 20 to 30% too narrow, by our tests."], "caution": "Some of these results are doubtful; see the notes after them.", "values": {"surface_energy_J_per_m2": 0.81, "ionisation_energy_eV": 5.46, "electron_affinity_eV": 0.06, "ionisation_energy_hse06_eV": 6.28, "electron_affinity_hse06_eV": -0.27, "gap_at_face_eV": 4.29, "filled_surface_states_above_valence_top_eV": 0.3, "empty_surface_states_below_conduction_bottom_eV": 0.81, "tensile_surface_stress_averaged_over_directions_N_per_m": -0.1, "outer_atoms_move_out_from_slab_middle_A": {"Ca": -0.22, "O": -0.3}}, "structure": {"cell": {"a": 3.545, "b": 6.342, "c": 19.217}, "sites": [["Ca", "4a", 0.2045, 0.1988, 0.2893], ["Ca", "4a", 0.2027, 0.058, 0.5619], ["B", "4a", 0.1439, 0.4984, 0.5825], ["B", "4a", 0.1845, 0.2841, 0.8437], ["O", "4a", 0.0019, 0.2019, 0.9039], ["O", "4a", 0.1879, 0.5154, 0.3523], ["O", "4a", 0.2007, 0.4422, 0.5153], ["O", "4a", 0.2072, 0.3596, 0.635], ["O", "4a", 0.2094, 0.1745, 0.7832]], "relaxed_in": "r²SCAN", "starting_structure": "a measured one from the Crystallography Open Database", "slab": {"atoms": 180, "thickness_A": 17.7, "surface_cell": {"a": 6.34, "b": 19.22, "gamma": 90.0}}}, "ground_state": {"method": "r²SCAN", "program": "dft", "energy_above_hull_meV_per_atom": 0, "magnetic_order": "none"}, "notes_on_the_results": {"notes": ["The lowest of the face's empty states lies only 0.87 eV under the vacuum level, and so may reach well outside the face.", "Another cut of this face gives 0.69 J/m²."]}, "run_times": {"this_property": ["The learned potential PET-OMat, first guess at the structure, which DFT may not use (36 atoms): 15 s on 4 vCPUs (AMD EPYC).", "The learned potential PET-OMat, screening and relaxations of candidate slabs, 4 runs: from 2.6 min (at most 128 atoms, 1 face) to 18 min (at most 200 atoms, 6 faces) on 16 vCPUs, summing to 33 min.", "r²SCAN relaxation in a fixed cell, 8 runs (cell with vacuum): from 17 s (36 atoms, 15 k-points, 6 steps) to 1.7 min (216 atoms, 3 k-points, 4 steps) on 16 vCPUs (AMD EPYC), summing to 8.5 min.", "r²SCAN single point, 12 runs: from 16 s (36 atoms, 56 k-points) to 2.9 min (180 atoms, 8 k-points, cell with vacuum) on 16 vCPUs (AMD EPYC), summing to 13 min.", "r²SCAN single point, 3 runs (36 atoms): from 19 s (8 k-points, cell with vacuum) to 47 s (48 k-points) on 4 vCPUs (AMD EPYC), summing to 96 s.", "r²SCAN single point with band energies, 4 runs (cell with vacuum): from 76 s (72 atoms, 24 k-points, bands at 28 k-points) to 5.4 min (180 atoms, 8 k-points, bands at 10 k-points) on 16 vCPUs (AMD EPYC), summing to 17 min.", "r²SCAN single point with band energies, 2 runs (36 atoms, 18 k-points, bands at 1 k-point): 20 s each on 4 vCPUs (AMD EPYC).", "HSE06 single point with band energies (36 atoms, 18 k-points, bands at 1 k-point): 27 s on 16 vCPUs (AMD EPYC).", "HSE06 single point, 4 runs (cell with vacuum): from 37 s (36 atoms, 8 k-points) to 2.8 min (144 atoms, 2 k-points) on 16 vCPUs (AMD EPYC), summing to 7.0 min.", "Together these used 21 vCPU-hours.", "These runs were for 4 cuts of its faces together."]}}